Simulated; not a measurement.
{"formula": "Nb5Mo4Al", "space_group": "P4/mmm", "property": "plasma frequency and Fermi velocity", "method": {"name": "r²SCAN", "program": "The DFT code and BoltzTraP2 26.3.1", "known_error": "In our tests on 28 metals, its plasma frequencies missed the measured ones by 13% in the median and were mostly too high, most of all in the magnets Fe and FeSn, at 1.7 and 2.6 times the measured."}, "notes": ["BoltzTraP2 interpolated the bands from 1965 irreducible k-points. The sums over the Fermi surface are at 300 K, without spin–orbit coupling. The plasma frequency is Drude's, unscreened. All electrons are taken to have one mean free path λ, which isn't calculated. Correlations that make electrons heavier are left out."], "structure": {"cell": {"a": 3.263, "c": 15.72}, "sites": [["Nb", "1a", 0, 0, 0], ["Nb", "2g", 0, 0, 0.2018], ["Nb", "2g", 0, 0, 0.3998], ["Mo", "2h", 0.5, 0.5, 0.102], ["Mo", "2h", 0.5, 0.5, 0.3066], ["Al", "1d", 0.5, 0.5, 0.5]], "relaxed_in": "r²SCAN", "starting_structure": "a calculated one from the Alexandria database"}, "values": {"plasma_frequency_eV": 4.44, "rms_fermi_velocity_1e5_m_per_s": 5.2, "resistivity_times_mean_free_path_1e-16_ohm_m2": 14.1, "lowest_plasma_frequency_eV": 3.31, "highest_plasma_frequency_eV": 4.91, "resistivity_times_mean_free_path_along_best_axis_1e-16_ohm_m2": 11.9, "resistivity_times_mean_free_path_along_worst_axis_1e-16_ohm_m2": 22.1}, "ground_state": {"method": "r²SCAN", "program": "dft", "energy_above_hull_meV_per_atom": 36, "magnetic_order": "none"}, "notes_on_the_results": {"notes": ["The plasma frequency is 4.91 eV in the ab plane and 3.31 along c, with a root mean square of 4.44. On their own k-mesh, these sums have 0.47 states per eV and atom at the Fermi level.", "The resistivity times λ is 11.9 × 10⁻¹⁶ Ω m² in the ab plane and 22.1 along c, with a harmonic mean of 14.1."]}, "run_times": {"this_property": ["r²SCAN single point with band energies (10 atoms, 288 k-points, bands at 56 k-points): 18 s on 4 vCPUs (AMD EPYC).", "r²SCAN single point with band energies, 9 runs (10 atoms, 288 k-points): from 7 s (bands at 128 k-points) to 24 s (bands at 982 k-points) on 16 vCPUs (AMD EPYC), summing to 2.4 min.", "BoltzTraP2, band interpolation and Boltzmann transport, 5 runs (10 atoms, 13 bands): from 5 s (56 irreducible k-points) to 34 s (1,965 irreducible k-points) on 4 vCPUs, summing to 61 s.", "Together these used 43 vCPU-minutes."]}}